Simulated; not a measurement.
{"formula": "Mn", "space_group": "I-43m", "property": "barrier to an atom's migration", "of": {"atom": "Mn", "mechanism": "vacancy", "path": "the easiest"}, "method": {"name": "a search for hops in the learned potential PET-OMat, which gave no path to be calculated in r²SCAN", "program": "UPET 0.3.1 and ASE 3.30", "known_error": "For vacancies in eight pure metals in our tests, plain r²SCAN missed measured barriers by 0.12 eV on average."}, "notes": ["Within one search, any second potential only recalculates the energies, with no atom moved, and its figures aren't given here.", "The remaining notes are on the crystal's structure and ground state.", "A real form can lie above another if it is made at high pressure or temperature. DFT can also misrank two forms, as r²SCAN puts rutile above anatase, and hcp Co above bcc.", "r²SCAN can give a metal moments that are too large, or that the real one lacks, and can choose the wrong order.", "r²SCAN's large moments on Mn made several metals' volumes over 5% too large in our tests."], "caution": "The crystal's structure or ground state is in some doubt; see the notes after the results.", "values": {"barrier_eV": null}, "structure": {"cell": {"a": 9.396}, "sites": [["Mn", "2a", 0, 0, 0], ["Mn", "8c", 0.1697, 0.1697, 0.1697], ["Mn", "24g", 0.0966, 0.0966, 0.7104], ["Mn", "24g", 0.1417, 0.1417, 0.4574]], "relaxed_in": "r²SCAN", "starting_structure": "a measured one from the Crystallography Open Database"}, "ground_state": {"method": "r²SCAN", "program": "dft", "energy_above_hull_meV_per_atom": 119, "magnetic_order": "ferrimagnetic"}, "notes_on_the_results": {"notes": ["No barrier is given, since in the learned potential PET-OMat the atoms round the vacancy rearrange too far for it to be followed from site to site, which can be a sign that the crystal itself is unstable. That rests on structures that the potential relaxed and DFT didn't.", "The remaining notes are on the crystal's structure and ground state.", "Its volume ends 17% larger than in the measured structure from which it began, which is beyond the usual error.", "Another structure of this formula, in space group Im-3m, lies 119 meV per atom below the crystal."]}, "run_times": {"this_property": ["The learned potential PET-OMat, relaxations and nudged elastic bands for a vacancy's hops, unfinished (57 atoms): 3.5 min on 16 vCPUs (AMD EPYC)."]}}